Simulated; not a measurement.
{"formula": "Nb2GaC", "space_group": "P6_3/mmc", "property": "phonon spectrum", "method": {"name": "harmonic phonons by finite displacements in r²SCAN", "program": "The DFT code for the forces and phonopy 4.13 for the interpolation, with our own scripts for the force constants and sums", "known_error": "In our tests on crystals that r²SCAN makes metals without moments, the entropy at 298 K was typically 2% from the measured one and at worst 13% too low (13 crystals), the highest optical frequency at Γ, without any longitudinal shift, typically 4% and at worst 14% (14), and the zone's boundary wasn't tested."}, "notes": ["The force constants are from frozen waves at 8 distinct wavevectors, on a superlattice that is at least 12 Å across.", "The electrons are smeared by 0.15 eV, which weakens any anomaly that comes from the Fermi surface.", "The sums over the modes are given whether or not the crystal survives to each temperature, and leave out anharmonicity, thermal expansion and the electrons' part.", "The k-points can move a metal's low modes far: in our tests a denser mesh raised one by half in one metal, and made a large imaginary one real in another.", "An instability that the Fermi surface causes between the calculated wavevectors could be missed, as could a weak one to a uniform strain.", "The Debye temperature is that of a Debye spectrum with the same mean frequency, and can lie far from the usual one, which rests on the sound waves.", "The dispersion's lines are in the reciprocal axes of the conventional cell, and run from Γ up to the wave that doubles the primitive cell. A point with * is interpolated, which is least sure for the lowest branches, and can make a real mode imaginary."], "structure": {"cell": {"a": 3.139, "c": 13.551}, "sites": [["Nb", "4f", "1/3", "2/3", 0.59], ["Ga", "2c", "1/3", "2/3", 0.25], ["C", "2a", 0, 0, 0]], "relaxed_in": "r²SCAN", "starting_structure": "a calculated one from the Materials Project"}, "values": {"has_imaginary_modes": false, "highest_frequency_cm-1": 632, "optical_frequencies_at_gamma_cm-1": [83, 83, 97, 97, 116, 116, 125, 171, 171, 176, 176, 176, 249, 259, 286, 602, 604, 631, 631, 632, 632], "frequencies_at_zone_boundary_cm-1": {"A": [50, 50, 50, 50, 74, 74, 110, 110, 110, 110, 174, 174, 174, 174, 214, 214, 274, 274, 603, 603, 631, 631, 631, 631], "M": [89, 92, 104, 112, 176, 176, 179, 192, 194, 196, 211, 213, 217, 239, 251, 252, 281, 288, 584, 586, 615, 618, 623, 628], "L": [90, 90, 109, 109, 178, 178, 184, 184, 193, 193, 211, 211, 231, 231, 250, 250, 285, 285, 585, 585, 617, 617, 626, 626]}, "dispersion_cm-1": {"(ζ, 0, 0)": {"ζ = 0": [0, 0, 0, 83, 83, 97, 97, 116, 116, 125, 171, 171, 176, 177, 177, 249, 259, 286, 602, 604, 631, 631, 632, 632], "ζ = 1/8*": [53, 65, 77, 84, 96, 102, 103, 121, 135, 146, 175, 179, 179, 187, 193, 249, 258, 282, 602, 603, 623, 624, 626, 626], "ζ = 1/4": [74, 81, 95, 119, 124, 139, 142, 146, 175, 184, 184, 184, 187, 215, 226, 252, 260, 272, 594, 594, 615, 617, 619, 621], "ζ = 3/8*": [89, 92, 95, 117, 166, 167, 167, 181, 189, 192, 197, 198, 214, 242, 248, 252, 271, 275, 590, 591, 613, 613, 621, 623], "ζ = 1/2": [89, 92, 104, 112, 176, 176, 179, 192, 194, 196, 211, 213, 217, 239, 251, 252, 281, 288, 584, 586, 615, 618, 623, 628]}, "(ζ, ζ, 0)": {"ζ = 0": [0, 0, 0, 83, 83, 97, 97, 116, 116, 125, 171, 171, 176, 177, 177, 249, 259, 286, 602, 604, 631, 631, 632, 632], "ζ = 1/6*": [76, 93, 97, 120, 138, 153, 156, 160, 180, 184, 186, 196, 201, 220, 233, 252, 261, 267, 596, 599, 614, 614, 615, 617], "ζ = 1/4": [93, 102, 110, 112, 177, 180, 190, 195, 198, 201, 206, 226, 230, 239, 240, 259, 265, 265, 591, 596, 615, 616, 620, 620], "ζ = 1/3*": [105, 105, 107, 109, 182, 182, 200, 200, 216, 216, 222, 223, 244, 244, 254, 257, 257, 261, 592, 597, 620, 620, 620, 620], "ζ = 1/2": [89, 92, 104, 112, 176, 176, 179, 192, 194, 196, 211, 213, 217, 239, 251, 252, 281, 288, 584, 586, 615, 618, 623, 628]}, "(0, 0, ζ)": {"ζ = 0": [0, 0, 0, 83, 83, 97, 97, 116, 116, 125, 171, 171, 176, 177, 177, 249, 259, 286, 602, 604, 631, 631, 632, 632], "ζ = 1/8*": [13, 13, 18, 79, 79, 99, 99, 115, 115, 120, 171, 171, 176, 176, 180, 245, 261, 285, 602, 604, 631, 631, 632, 632], "ζ = 1/4*": [26, 26, 37, 71, 71, 104, 104, 108, 114, 114, 171, 171, 176, 176, 190, 237, 265, 283, 602, 604, 631, 631, 632, 632], "ζ = 3/8*": [38, 38, 55, 61, 61, 92, 107, 107, 113, 113, 172, 172, 175, 175, 202, 226, 270, 279, 603, 603, 631, 631, 632, 632], "ζ = 1/2": [50, 50, 50, 50, 74, 74, 110, 110, 110, 110, 174, 174, 174, 174, 214, 214, 274, 274, 603, 603, 631, 631, 631, 631]}}, "density_of_states": {"bin_width_cm-1": 40, "percent_of_modes": [0, 2, 16, 6, 22, 13, 15, 1, 0, 0, 0, 0, 0, 0, 7, 18]}, "mean_frequency_cm-1": 288, "mean_frequency_by_element_cm-1": {"Nb": 209, "Ga": 143, "C": 593}, "debye_temperature_of_the_mean_frequency_K": 553, "widest_gap_cm-1": 296, "branch_groups": [{"branches": 18, "range_cm-1": [0, 288], "kinetic_energy_percent": {"Nb": 65, "Ga": 33}}, {"branches": 2, "range_cm-1": [584, 604], "kinetic_energy_percent": {"C": 95}}, {"branches": 4, "range_cm-1": [612, 632], "kinetic_energy_percent": {"C": 97}}], "zero_point_energy_meV_per_atom": 53.6, "vibrational_free_energy_meV_per_atom": {"50 K": 53, "100 K": 51, "200 K": 39, "298 K": 18, "600 K": -86, "1000 K": -280}, "vibrational_entropy_J_per_K_mol_atoms": {"50 K": 1.6, "100 K": 6.8, "200 K": 16.8, "298 K": 24.5, "600 K": 40.1, "1000 K": 52.4}, "isochoric_heat_capacity_J_per_K_mol_atoms": {"50 K": 4.1, "100 K": 11.1, "200 K": 17.6, "298 K": 20.6, "600 K": 23.6, "1000 K": 24.4}, "isochoric_specific_heat_at_298_K_J_per_g_K": 0.308, "mean_on_site_force_constant_N_per_m": {"Nb": 272, "Ga": 98, "C": 254}, "rms_displacement_along_one_axis_at_298_K_Å": {"Nb": 0.055, "Ga": 0.09, "C": 0.064}, "rms_displacement_along_one_axis_at_0_K_Å": {"Nb": 0.031, "Ga": 0.045, "C": 0.051}, "rms_displacement_by_axis_at_298_K_Å": {"Nb": {"c": 0.056, "perpendicular to c": 0.054}, "Ga": {"c": 0.059, "perpendicular to c": 0.102}, "C": {"c": 0.068, "perpendicular to c": 0.061}}}, "ground_state": {"method": "r²SCAN", "program": "dft", "energy_above_hull_meV_per_atom": 0, "magnetic_order": "none"}, "notes_on_the_results": {"notes": ["The zone's boundary is listed only where a wave doubles the cell. The softest mode there has 70% of its kinetic energy on Nb and 26% on Ga, and moves the atoms mostly perpendicular to c."]}, "run_times": {"this_property": ["r²SCAN single point (8 atoms, 1,024 k-points): 11 s on 4 vCPUs (Intel Xeon).", "r²SCAN single point, 32 runs: from 15 s (8 atoms, 1,024 k-points) to 4.5 min (32 atoms, 256 k-points) on 16 vCPUs, summing to 58 min.", "phonopy, phonon spectrum and thermal properties from given force constants (8 atoms): 2 s on 4 vCPUs (Intel Xeon).", "phonopy, phonon density of states from given force constants (8 atoms): 1 s on 4 vCPUs (Intel Xeon).", "phonopy, phonon dispersion from given force constants (8 atoms): 1 s on 4 vCPUs (Intel Xeon).", "Together these used 16 vCPU-hours."]}}